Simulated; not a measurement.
{"formula": "Ba2CeThP4", "space_group": "P2/m", "property": "orbital make-up of the electronic states", "method": {"name": "r²SCAN+rVV10, with Löwdin's projections of the states", "program": "our DFT code", "known_error": "In our tests on 61 crystals, our DFT code and VASP agreed within 0.05 eV on a centre and 1 point on a share nine times in ten, but another choice of orbitals often changes a share by 10 to 60% of itself, and typically moves a centre by 0.1 eV, or by 0.3 for an early metal's d and 0.7 for a metal's p."}, "notes": ["Our DFT code projects the states on free atoms' orbitals, made orthogonal by Löwdin's method, and our own script averages over energy, so counts and shares are approximate.", "A shell's centre is the mean energy of the middle 80% of its filled states, over all its element's atoms, and its marks are the means around their 10% and 90% points. Its count includes its share of the bonds, so a formally empty shell has one too.", "Energies are from the valence-band top, and states are counted down to −12 eV, or −17 for Ba 5p, Ce 5d, Th 6d and P 3p. A shell may have gaps between its marks, so its centre is a mean and needn't be a level. Weight in a distant band can pull a mark far out, and the centre too.", "The shares of the highest filled and the lowest empty state are means over any states that are degenerate with them. Those within 0.3 eV can differ, since a flatter band nearby can outweigh that state.", "In reality the 5f states of Th are much changed by spin–orbit coupling and by correlation, which are left out, so their figures are only a rough guide.", "The rest of the states lies in shells that aren't named, such as most elements' outer s, or in no orbital, as between the atoms. Most metals' empty p shells aren't projected on, so their neighbours' counts and shares take in part of that weight.", "The empty d shell of Ba is projected on for the shares, and not for the counts.", "The d shells of Ba, Ce and Th are wide enough to take in part of the neighbours' states, so their weight in the filled states can be too high.", "The f shell of Th is empty in the free atom, so its count is mixed in from other states, and its weight in the filled states depends much on the projection.", "The remaining notes are on the crystal's structure and ground state.", "r²SCAN leaves the 4f electron of trivalent Ce at the Fermi level, which can make an insulator a metal. A partly filled 4f shell has several states in r²SCAN, and a calculation can end in one that is up to 0.1 eV per atom above the lowest."], "caution": "The crystal's structure or ground state is in some doubt; see the notes after the results.", "values": {"filled_shells": {"Ba 5p": {"electrons_per_atom": 6.0, "centre_eV": -12.54, "lower_mark_eV": -12.9, "upper_mark_eV": -11.8}, "Ce 5d": {"electrons_per_atom": 2.2, "centre_eV": null, "lower_mark_eV": null, "upper_mark_eV": -0.7}, "Ce 4f": {"electrons_per_atom": 1.0, "centre_eV": -0.48, "lower_mark_eV": -1.3, "upper_mark_eV": -0.2}, "Th 6d": {"electrons_per_atom": 2.5, "centre_eV": null, "lower_mark_eV": null, "upper_mark_eV": -0.8}, "Th 5f": {"electrons_per_atom": 0.5, "centre_eV": -0.72, "lower_mark_eV": -4.0, "upper_mark_eV": -0.2}, "P 3p": {"electrons_per_atom": 4.1, "centre_eV": -1.14, "lower_mark_eV": -2.2, "upper_mark_eV": -0.3}}, "shares_within_0.3_eV_of_the_valence_band_top_percent": {"P 3p": 65, "Ce 4f": 14, "Ba 5d": 8, "Th 5f": 6, "Ce 5d": 2, "Th 6d": 2, "the rest": 4}, "shares_within_0.3_eV_of_the_conduction_band_bottom_percent": {"Ce 4f": 91, "Ba 5d": 4, "Th 6d": 2, "Ce 5d": 1, "P 3p": 1, "the rest": 1}, "shares_of_the_highest_filled_state_percent": {"P 3p": 66, "Ce 4f": 18, "Th 5f": 13, "the rest": 3}, "shares_of_the_lowest_empty_state_percent": {"Ba 5d": 52, "Th 6d": 24, "Ce 5d": 18, "P 3p": 3, "the rest": 3}}, "structure": {"cell": {"a": 7.441, "b": 4.298, "c": 7.727, "beta": 108.75}, "sites": [["Ba", "1a", 0, 0, 0], ["Ba", "1e", 0.5, 0.5, 0], ["Ce", "1f", 0, 0.5, 0.5], ["Th", "1g", 0.5, 0, 0.5], ["P", "2m", 0.2322, 0, 0.7061], ["P", "2n", 0.2606, 0.5, 0.2906]], "relaxed_in": "r²SCAN+rVV10", "starting_structure": "a calculated one from the Alexandria database"}, "ground_state": {"method": "r²SCAN+rVV10", "program": "our DFT code", "energy_above_hull_meV_per_atom": 20, "magnetic_order": "none"}, "notes_on_the_results": {"notes": ["Part of Ce 5d lies far down, among the s bands, which pull its lower mark down to −8.5 eV, and can pull its centre too, which comes out at −2.18 eV, so neither is given as a value.", "Part of Th 6d lies far down, among the s bands, which pull its lower mark down to −8.6 eV, and can pull its centre too, which comes out at −2.37 eV, so neither is given as a value.", "The highest energy at which Ba 5p holds most of the states is −12.22 eV, and the next band begins 2.75 eV above that.", "These states are calculated without spin–orbit coupling, which would split Ba 5p, Ce 4f, Th 5f and Th 6d.", "The remaining notes are on the crystal's structure and ground state.", "At its size, the gap in r²SCAN+rVV10 is typically 20 to 40% too narrow, by our tests, and can be under half the real one.", "Its Ce comes out tetravalent, with no moment, which is doubtful in a compound without N, O, F or Cl: in our tests Ce was trivalent in all 30 such compounds that had a gap and a measured structure, though most of their formulas ask for that. So the real crystal, if it exists, may have moments on Ce, and then a narrower gap or none, whatever the method's usual error."]}, "run_times": {"this_property": ["Our DFT code, r²SCAN+rVV10 single point with density of states, 2 runs (8 atoms, 112 k-points, 832-point k-mesh for the density of states): 16 to 70 s each on 16 vCPUs.", "Of these, the runs added for the analysis of the shells (methods run: r²SCAN+rVV10) used 4.3 vCPU-minutes.", "Of these, the runs added for the analysis of the band edges (methods run: r²SCAN+rVV10) used 19 vCPU-minutes.", "A calculation may also rest on runs that weren't added for it."]}}